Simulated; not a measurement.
{"formula": "CuMn5O12", "space_group": "C2/m", "property": "relaxed structure and formation energy", "method": {"name": "r²SCAN+U+rVV10 (U = 1.7 eV on Mn)", "program": "dft", "known_error": "On oxides and halides with a U in our tests, it missed measured formation enthalpies by 0.03 eV per atom and volumes by 2% on average. Its competing phases and elements may have used any of our builds. Put on one zero, their energies agreed within 0.13 meV per atom in nine of ten, but about one magnetic run in fifty ended in another state."}, "notes": ["A learned potential took the relaxation's first steps, and DFT finished it. No distortion of lower symmetry was looked for, except any that an order of spins or orbitals brings, so the crystal may be unstable against one.", "The hull is built from a list of measured and predicted phases of these elements, in the same method. Most of those were relaxed by a learned potential and then loosely by DFT, which in a few left the potential's cell as it was.", "The energies of the metals with a U, and of O₂, F₂ and Cl₂, each have a shift that is fitted to measured formation enthalpies.", "A label such as Mn1 counts that element's sites, in the structure's order.", "The formation energy is relative to fcc Cu, Mn's fitted energy and O₂'s fitted energy.", "Our list of phases has no other structure of this formula, so none was compared.", "r²SCAN binds monovalent Cu in oxides too weakly against divalent Cu and the metal, by about 0.1 eV for each Cu atom in our test against measurement. So it makes Cu₂O unstable against CuO and Cu, though the real one is stable.", "r²SCAN+U+rVV10 can choose the wrong magnetic order, or give one to a crystal that really has none."], "caution": "Some of these results are doubtful; see the notes after them.", "structure": {"cell": {"a": 4.943, "b": 8.627, "c": 8.907, "beta": 80.06}, "sites": [["Cu", "2a", 0, 0, 0], ["Mn", "2d", 0, 0.5, 0.5], ["Mn", "4g", 0, 0.3314, 0], ["Mn", "4h", 0, 0.1666, 0.5], ["O", "4i", 0.1326, 0, 0.6076], ["O", "4i", 0.2916, 0, 0.1053], ["O", "8j", 0.1327, 0.3335, 0.6078], ["O", "8j", 0.2064, 0.1706, 0.8901]], "relaxed_in": "r²SCAN+U+rVV10 (U = 1.7 eV on Mn)", "before_relaxation": {"source": "a calculated one from the Alexandria database", "space_group": "C2/m", "cell": {"a": 5.061, "b": 8.803, "c": 10.046, "beta": 90.21}, "sites": [["Cu", "2a", 0, 0, 0], ["Mn", "2d", 0, 0.5, 0.5], ["Mn", "4g", 0, 0.332, 0], ["Mn", "4h", 0, 0.1667, 0.5], ["O", "4i", 0.1672, 0, 0.5954], ["O", "4i", 0.3282, 0, 0.0933], ["O", "8j", 0.1671, 0.3333, 0.5954], ["O", "8j", 0.168, 0.17, 0.9027]]}}, "values": {"formation_energy_eV_per_atom": -1.511, "energy_above_hull_meV_per_atom": 126, "band_gap_eV": 0.34, "density_g_per_cm3": 4.71, "volume_Å3_per_atom": 10.39, "magnetic_order": "ferrimagnetic", "kind_of_order_is_decided_in_this_method": false, "net_moment_μB_per_formula_unit": 14.0, "dimensions_of_bonding": 2, "is_polar": false, "nearest_neighbours_Å": {"Cu–O": 1.85, "Mn–O": 1.89}, "neighbours": {"Cu": "6 O (2 at 1.85 and 4 at 1.95 Å) [CuO₆ octahedron, angles 82 to 98°]", "Mn1, Mn2 and Mn3": "6 O at 1.89 to 1.93 Å [MnO₆ octahedron, angles 82 to 99°]", "O1 and O3": "3 Mn at 1.90 to 1.91 Å", "O2 and O4": "1 Cu at 1.85 to 1.95 Å and 2 Mn at 1.89 to 1.93 Å"}, "shortest_distances_of_other_pairs_Å": {"Mn–Mn": 2.84, "Cu–Mn": 2.86}, "lowest_mixture_of_other_formulas": [{"formula": "MnO2", "space_group": "P4_2/mnm", "share_of_atoms": 0.833, "formation_energy_eV_per_atom": -1.849, "structure_is_from": "the Materials Project"}, {"formula": "Cu3O4", "space_group": "P2_1/c", "share_of_atoms": 0.13, "formation_energy_eV_per_atom": -0.743, "structure_is_by_analogy": true}, {"formula": "O2", "share_of_atoms": 0.037}], "energy_above_that_mixture_meV_per_atom": 126}, "notes_on_the_results": {"notes": ["Through its 6 O, Cu shares edges with 6 Mn. Through their 6 O, Mn1 and Mn3 each share edges with 6 Mn. Through its 6 O, Mn2 shares edges with 3 Cu and 3 Mn.", "The strongest bonds, judged by their lengths, form layers, and the shortest contact between those is O–O at 2.96 Å.", "The magnetic order is undecided, since the lowest states are too close to rank with confidence.", "Occupations of the d shells' natural orbitals, out of 1 for each spin, with U = 1.7 eV on Mn: Mn1, majority 0.99 × 3, 0.52, 0.51 and minority 0.32 × 2, 0.11 × 2, 0.10; Mn2, majority 0.99 × 2, 0.98, 0.52, 0.51 and minority 0.33, 0.32, 0.12, 0.11, 0.10; Mn3, majority 0.99 × 3, 0.52, 0.51 and minority 0.32 × 2, 0.11 × 2, 0.10.", "The electrons with a U may settle in several states, and this is the lowest that a search found in this cell.", "Whether the band gap is direct is left open, since the calculated cell is nearly 3 copies of a smaller one, whose bands it folds together.", "The crystal has moments on Cu, which has no U, and in our tests on such compounds the gap in r²SCAN+U+rVV10 was typically a third of HSE06's."]}, "run_times": {"relaxation_and_ground_state": ["The learned potential PET-OMat, first guess at the structure, which DFT may not use (18 atoms): 13 s on 4 vCPUs (AMD EPYC).", "r²SCAN+U+rVV10 single point, 74 runs (spin-polarised): from 7 s (18 atoms, 75 k-points, light settings) to 32 s (36 atoms, 54 k-points, light settings) on 16 vCPUs (AMD EPYC), summing to 19 min.", "r²SCAN+U+rVV10 single point, 7 runs (18 atoms, light settings): from 12 s to 32 s (both of those: 30 k-points, spin-polarised) on 4 vCPUs (AMD EPYC), summing to 2.2 min.", "r²SCAN+U+rVV10 search for the lowest filling of the orbitals, 2 runs (18 atoms, spin-polarised, light settings): 19 s (18 k-points) and 49 s (12 k-points) on 4 vCPUs (AMD EPYC).", "r²SCAN+U+rVV10 relaxation, 9 runs (spin-polarised): from 20 s (18 atoms, 108 k-points, 2 steps) to 81 s (36 atoms, 60 k-points, 10 steps) on 16 vCPUs (AMD EPYC), summing to 6.3 min.", "r²SCAN+U+rVV10 single point with band energies, 3 runs (18 atoms, 240 k-points, spin-polarised): from 15 s (bands at 25 k-points) to 38 s (bands at 227 k-points) on 16 vCPUs (AMD EPYC), summing to 69 s.", "Together these used 7.3 vCPU-hours."]}}